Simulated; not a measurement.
{"formula": "Ba6O5F", "space_group": "C2/m", "property": "surface energy and work function", "of": {"face": "(1 0 -1)", "termination": "Ba, with Ba5O5F at 0.11 Å beneath it as cut"}, "method": {"name": "r²SCAN on a slab", "program": "dft", "known_error": "In our r²SCAN tests, work functions were 0.2 eV too low on average and up to 0.7 (37 faces of 16 crystals), and five elements' mean surface energies within 21% of measurement; compounds' are untested."}, "notes": ["The surface stress is rough: in our test on one face of a metal, it went from 0.8 to 1.9 N/m with the mesh and the thickness.", "The cut breaks 10.9 Ba–O (2.67 to 2.79 Å) and 2.2 Ba–F (2.87 Å) bonds per nm², for the two new faces together.", "The slab is bare and stoichiometric. A learned potential (PET-OMat) chose its cut and starting positions, from which r²SCAN relaxed it. A reconstruction may have been missed, and no other thickness was tried."], "caution": "Some of these results are doubtful; see the notes after them.", "values": {"surface_energy_J_per_m2": 0.35, "work_function_eV": null, "tensile_surface_stress_averaged_over_directions_N_per_m": 1.5, "outer_atoms_move_out_from_slab_middle_A": {"Ba": 0.14}}, "structure": {"cell": {"a": 6.778, "b": 11.761, "c": 6.774, "beta": 109.51}, "sites": [["Ba", "4i", 0.2412, 0, 0.7593], ["Ba", "8j", 0.2433, 0.1723, 0.2468], ["O", "2a", 0, 0, 0], ["O", "4g", 0, 0.3309, 0], ["O", "4h", 0, 0.1661, 0.5], ["F", "2d", 0, 0.5, 0.5]], "relaxed_in": "r²SCAN", "starting_structure": "a calculated one from the Alexandria database", "slab": {"atoms": 48, "thickness_A": 11.1, "surface_cell": {"a": 7.82, "b": 11.76, "gamma": 90.0}}}, "ground_state": {"method": "r²SCAN", "program": "dft", "energy_above_hull_meV_per_atom": 24, "magnetic_order": "none"}, "notes_on_the_results": {"notes": ["Those differ slightly, which adds to the error of any difference between the runs, and can by itself fail a check.", "The slab holds its electrons so weakly that some spill across the vacuum. So its levels are unreliable, and aren't given as values.", "The atoms of so soft a crystal can stay where the learned potential left them, with forces under the limit, so the outer atoms' moves are unsure.", "The remaining notes are on the crystal's structure and ground state.", "The ground state's Fermi level lies about 0.7 eV above a gap of about 2.4 eV, with 1 electron between them for every 12 atoms."]}, "run_times": {"this_property": ["The learned potential PET-OMat, first guess at the structure, which DFT may not use (12 atoms): 9 s on 4 vCPUs (Intel Xeon).", "The learned potential PET-OMat, screening and relaxations of candidate slabs, 3 runs (at most 112 atoms): from 39 s (1 face) to 6.5 min (17 faces) on 16 vCPUs (AMD EPYC), summing to 8.5 min.", "r²SCAN relaxation in a fixed cell, 2 runs (48 atoms, 20 k-points, cell with vacuum, 5 steps): 70 to 90 s each on 16 vCPUs.", "r²SCAN single point, 4 runs (48 atoms, cell with vacuum): from 96 s (35 k-points) to 4.3 min (40 k-points) on 16 vCPUs (AMD EPYC), summing to 11 min.", "r²SCAN single point, 3 runs: from 41 s (12 atoms, 840 k-points) to 87 s (24 atoms, 440 k-points) on 16 vCPUs, summing to 3.0 min.", "r²SCAN relaxation in a fixed cell, 2 runs (48 atoms, 24 k-points, cell with vacuum): 12 min (5 steps) and 31 min (12 steps) on 16 vCPUs.", "Together these used 18 vCPU-hours.", "These runs were for 4 cuts of its faces together."]}}